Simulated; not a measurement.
{"formula": "MgV4O8", "space_group": "C2", "property": "infrared spectrum", "method": {"name": "r²SCAN+U (U = 1 eV on V), from the harmonic vibrations at Γ and the Born charges, with those charges from Berry phases, and with the electronic permittivity in HSE06", "program": "dft", "known_error": "In our tests of r²SCAN on 200 measured infrared and Raman lines of 41 crystals, half of the frequencies were within 1.6% and nine in ten within 7%, soft ones worst, but no intensity was compared with a measurement; none of those tests was on a magnet."}, "notes": ["In our tests HSE06's electronic permittivity was 5% below the measured one in MnO, and 7 to 25% below PBEsol+U's in four oxides.", "By symmetry, the optical modes are 18A + 18B, seen in both Raman and infrared spectra.", "Only a few kinds of bond are examined in naming a mode's motion, so it may also stretch others.", "The magnetic order has less symmetry than the atoms, and the modes are averaged over its domains, so any splitting that it causes is left out.", "The lines are at their harmonic, transverse frequencies. Stability away from Γ wasn't calculated. Intensities are areas, averaged over directions and for a mole of the formula as it's written. A relative one has the largest as 100. Brackets give the direction of the field that is absorbed. Only the main shares of the kinetic energy are given.", "The remaining notes are on the crystal's structure and ground state.", "The crystal's structure is within 0.1 Å of space group Imm2.", "In our tests on oxides, the gap in r²SCAN with a U missed measured ones by 0.5 eV on average, and was about as often too wide as too narrow.", "r²SCAN+U can choose the wrong magnetic order, or give one to a crystal that really has none."], "caution": "The crystal's structure or ground state is in some doubt; see the notes after the results.", "structure": {"cell": {"a": 8.502, "b": 7.995, "c": 5.974, "beta": 134.23}, "sites": [["Mg", "2a", 0, 0, 0], ["V", "4c", 0.0001, 0.3904, 0.7513], ["V", "4c", 0.2424, 0.1174, 0.7447], ["O", "4c", 0.0023, 0.1365, 0.7278], ["O", "4c", 0.0034, 0.6107, 0.2258], ["O", "4c", 0.2076, 0.3811, 0.2069], ["O", "4c", 0.222, 0.369, 0.7202]], "relaxed_in": "r²SCAN+U (U = 1 eV on V)", "starting_structure": "a calculated one from the Materials Project"}, "values": {"infrared_active_lines": 36, "strongest_line_cm-1": 440, "its_intensity_km_per_mol": 2333, "total_intensity_km_per_mol": 11474, "highest_polar_longitudinal_frequency_cm-1": 755, "lines": [{"frequency_cm-1": 122, "symmetry": "B (⊥ b)", "relative_intensity": 0, "raman_active": true, "kinetic_energy": "V 89%"}, {"frequency_cm-1": 133, "symmetry": "B (⊥ b)", "relative_intensity": 0, "raman_active": true, "kinetic_energy": "V 84%, O 16%"}, {"frequency_cm-1": 170, "symmetry": "A (∥ b)", "relative_intensity": 0, "raman_active": true, "kinetic_energy": "V 78%, O 22%"}, {"frequency_cm-1": 203, "symmetry": "A (∥ b)", "relative_intensity": 7, "raman_active": true, "kinetic_energy": "V 85%"}, {"frequency_cm-1": 231, "symmetry": "B (⊥ b)", "relative_intensity": 11, "raman_active": true, "kinetic_energy": "V 58%, O 22%, Mg 20%"}, {"frequency_cm-1": 234, "symmetry": "A (∥ b)", "relative_intensity": 0, "raman_active": true, "kinetic_energy": "V 94%"}, {"frequency_cm-1": 243, "symmetry": "A (∥ b)", "relative_intensity": 0, "raman_active": true, "kinetic_energy": "V 50%, Mg 31%, O 19%"}, {"frequency_cm-1": 270, "symmetry": "B (⊥ b)", "relative_intensity": 0, "raman_active": true, "kinetic_energy": "Mg 43%, V 40%, O 18%"}, {"frequency_cm-1": 292, "symmetry": "B (⊥ b)", "relative_intensity": 25, "raman_active": true, "kinetic_energy": "O 84%"}, {"frequency_cm-1": 302, "symmetry": "A (∥ b)", "relative_intensity": 8, "raman_active": true, "kinetic_energy": "O 83%"}, {"frequency_cm-1": 329, "symmetry": "B (⊥ b)", "relative_intensity": 6, "raman_active": true, "kinetic_energy": "O 73%, Mg 20%"}, {"frequency_cm-1": 343, "symmetry": "B (⊥ b)", "relative_intensity": 7, "raman_active": true, "kinetic_energy": "O 53%, Mg 25%, V 22%"}, {"frequency_cm-1": 350, "symmetry": "A (∥ b)", "relative_intensity": 17, "raman_active": true, "kinetic_energy": "V 43%, Mg 30%, O 27%"}, {"frequency_cm-1": 360, "symmetry": "A (∥ b)", "relative_intensity": 78, "raman_active": true, "kinetic_energy": "O 84%", "motion": "stretches V–O"}, {"frequency_cm-1": 370, "symmetry": "B (⊥ b)", "relative_intensity": 13, "raman_active": true, "kinetic_energy": "O 85%"}, {"frequency_cm-1": 374, "symmetry": "A (∥ b)", "relative_intensity": 30, "raman_active": true, "kinetic_energy": "O 75%, V 24%", "motion": "stretches V–O"}, {"frequency_cm-1": 392, "symmetry": "B (⊥ b)", "relative_intensity": 0, "raman_active": true, "kinetic_energy": "O 44%, V 31%, Mg 26%"}, {"frequency_cm-1": 398, "symmetry": "A (∥ b)", "relative_intensity": 1, "raman_active": true, "kinetic_energy": "O 80%, V 20%"}, {"frequency_cm-1": 414, "symmetry": "B (⊥ b)", "relative_intensity": 56, "raman_active": true, "kinetic_energy": "O 77%, V 19%", "motion": "stretches V–O"}, {"frequency_cm-1": 436, "symmetry": "B (⊥ b)", "relative_intensity": 40, "raman_active": true, "kinetic_energy": "O 82%, V 17%", "motion": "stretches V–O"}, {"frequency_cm-1": 440, "symmetry": "B (⊥ b)", "relative_intensity": 100, "raman_active": true, "kinetic_energy": "O 71%, V 28%", "motion": "stretches V–O"}, {"frequency_cm-1": 443, "symmetry": "A (∥ b)", "relative_intensity": 0, "raman_active": true, "kinetic_energy": "O 98%", "motion": "stretches V–O"}, {"frequency_cm-1": 467, "symmetry": "A (∥ b)", "relative_intensity": 0, "raman_active": true, "kinetic_energy": "O 69%, V 31%"}, {"frequency_cm-1": 484, "symmetry": "A (∥ b)", "relative_intensity": 0, "raman_active": true, "kinetic_energy": "O 96%", "motion": "stretches V–O"}, {"frequency_cm-1": 495, "symmetry": "B (⊥ b)", "relative_intensity": 15, "raman_active": true, "kinetic_energy": "O 76%, Mg 17%"}, {"frequency_cm-1": 501, "symmetry": "A (∥ b)", "relative_intensity": 9, "raman_active": true, "kinetic_energy": "O 67%, V 31%"}, {"frequency_cm-1": 514, "symmetry": "B (⊥ b)", "relative_intensity": 4, "raman_active": true, "kinetic_energy": "O 85%", "motion": "stretches V–O"}, {"frequency_cm-1": 526, "symmetry": "A (∥ b)", "relative_intensity": 9, "raman_active": true, "kinetic_energy": "O 88%"}, {"frequency_cm-1": 549, "symmetry": "A (∥ b)", "relative_intensity": 4, "raman_active": true, "kinetic_energy": "O 93%"}, {"frequency_cm-1": 576, "symmetry": "B (⊥ b)", "relative_intensity": 6, "raman_active": true, "kinetic_energy": "O 86%", "motion": "stretches V–O"}, {"frequency_cm-1": 591, "symmetry": "A (∥ b)", "relative_intensity": 14, "raman_active": true, "kinetic_energy": "O 77%, V 23%", "motion": "stretches V–O"}, {"frequency_cm-1": 592, "symmetry": "B (⊥ b)", "relative_intensity": 9, "raman_active": true, "kinetic_energy": "O 80%, V 16%", "motion": "stretches V–O"}, {"frequency_cm-1": 604, "symmetry": "B (⊥ b)", "relative_intensity": 3, "raman_active": true, "kinetic_energy": "O 90%"}, {"frequency_cm-1": 658, "symmetry": "A (∥ b)", "relative_intensity": 2, "raman_active": true, "kinetic_energy": "O 92%", "motion": "stretches V–O"}, {"frequency_cm-1": 681, "symmetry": "B (⊥ b)", "relative_intensity": 0, "raman_active": true, "kinetic_energy": "O 77%, V 23%", "motion": "stretches V–O"}, {"frequency_cm-1": 696, "symmetry": "A (∥ b)", "relative_intensity": 12, "raman_active": true, "kinetic_energy": "O 80%, V 20%", "motion": "stretches V–O"}]}, "ground_state": {"method": "r²SCAN+U", "program": "dft", "energy_above_hull_meV_per_atom": 83, "magnetic_order": "antiferromagnetic"}, "notes_on_the_results": {"notes": ["The Born charges, as means over directions and each element's atoms, are 2.17 for Mg, 3.59 for V and −2.07 for O. A line's dipole needn't follow from the mean Born charges, since their principal values run from 1.32 to 7.09 for V and from −3.37 to −1.02 for O.", "The remaining notes are on the crystal's structure and ground state.", "The crystal's relaxation began in space group P1 with 13 atoms in the primitive cell, and ended within 0.03 Å of the higher symmetry of space group C2.", "Another structure of this formula, one from the Materials Project in space group C2/m, lies 16 meV per atom below the crystal."]}, "run_times": {"this_property": ["r²SCAN+U finite-difference Γ-point phonons with their ground state (26 atoms, 150 k-points, spin-polarised): 2.9 h on 16 vCPUs (Intel Xeon).", "r²SCAN+U single point with Berry-phase polarisation, 79 runs (26 atoms, 245 k-points, spin-polarised): 94 s to 6.1 min each on 16 vCPUs (Intel Xeon), summing to 4.8 h.", "HSE06 single point (26 atoms, 36 k-points, spin-polarised): 52 min on 16 vCPUs (Intel Xeon).", "HSE06 DFPT permittivity and Born charges with their ground state (26 atoms, 36 k-points, further k-points of its own for the field's response, spin-polarised): 29 min on 32 vCPUs (Intel Xeon).", "Together these used 152 vCPU-hours."]}}